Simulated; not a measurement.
{"film": "amorphous sp²-bonded BN", "guest": "Co", "method": "Plane-wave PAW DFT in our DFT code, at Γ, in fixed periodic cells with one added atom of the guest. Many starts were proposed by a learned potential, and r²SCAN found every structure here, with a cutoff of 330 eV, coarse grids and a held total spin. Energies are single points at those structures, with a free spin and the program's search for lower electronic states, in r²SCAN, r²SCAN+rVV10 and PBEsol at 570 eV, and in HSE06 and DD-PBE0 at 510 eV. (The cutoffs are smooth, and the program's warnings quote their upper ends, 10% higher.) Another method may prefer another site, spin or path than r²SCAN's. DD-PBE0 is PBE0 with 1/ε∞ of exact exchange, here 0.27. A full shell with a wide gap was tested for a magnetic state only in r²SCAN. There is no spin–orbit coupling, and no thermal or zero-point term. A cell's highest filled and lowest empty Kohn–Sham levels are given where they lie at the guest, shifted for its images, which can put them outside the gap.", "cells": "The film is modelled by 5 periodic cells, with no surface, which were chosen from 12 for a low energy and a wide gap. Each was built from chosen groups, with no dangling bond, by Wooten, Winer and Weaire's bond switching on our own rough springs, at a chosen 2.1 g/cm³, so its chemistry is assumed, and a deposited film has more defects. The learned potential PET-MAD-S 1.6 then relaxed each, with or without a brief anneal, and kept whichever of 20 or more local disturbances lowered it, and r²SCAN+rVV10 relaxed it to zero stress. This record uses 3 of them.", "check_against_measurements": "We found no measured energy of solution or charge level to check these against. Ten ions' bonds in silica, two silicate glasses and As₂Se₃ were a mean of 3.7% from those in X-ray absorption, and mostly too long, which missed our mark of 3%. The measured ions have compensating charges nearby, which these lack, and six are in a glass of another composition.", "known_errors": "Cells scatter by a median 0.14 eV, and in 10 trials another seed's first search moved the stablest energy by a mean of 0.15 eV (each about 6% of a typical one), and at worst by 0.65 eV. In cells four times as large, 9 energies at charge +1 moved by a mean of 0.02 eV (about 1%), 16 at +2 by 0.10 eV (2%), and 10 at higher charges by 0.25 eV (5%), and at worst by 0.53 eV. About a tenth of charged sites have a potential that is centred away from the guest, and can be further off. VASP's r²SCAN, at the same structures, differed from 21 energies of solution by a mean of 0.04 eV (1.5%). A search twice as hard found a site over 0.1 eV lower for 16 of 81 charges, and ended that much higher for 3. Real films have rarer and deeper sites, and other defects, than a few small cells do, and their density may differ.", "film_alone": {"atoms_in_a_cell": {"B": 66, "N": 66}, "density_g_per_cm3": 2.14, "r²SCAN_permittivity_at_Γ_as_a_median_of_three_cells": {"static": 5.74, "optical": 3.69}, "gap_at_Γ_eV": {"r²SCAN": 2.53, "r²SCAN+rVV10": 2.5, "PBEsol": 1.99, "HSE06": 3.39, "DD-PBE0": 4.33}, "flaws_summed_over_these_cells": {"B with 4 bonds": 2}}, "definitions": "An energy of solution is that of moving one atom from its own crystal (ferromagnetic hcp Co, relaxed in each semilocal method on a dense mesh), or from the vacuum, to the lowest site found in a cell. Any electrons go to or from the middle of that method's gap. A real contact sets another Fermi level, and each eV higher adds the charge × 1 eV, so a negative energy needn't mean that the metal dissolves. A charge is the whole cell's, and needn't be the guest's oxidation state. Its images are corrected by Kumagai and Oba's scheme. Charges from −1 to +3 were tried. A learned potential relaxed over 100 starts in a cell, in its voids and its bonds, and at each charge r²SCAN relaxed the lowest few and some others. In cell 1 r²SCAN also started from low sites found there for Fe. In cell 2 r²SCAN also started from low sites found there for Fe. The guest replaces no atom, so a slow reaction with the film could end lower. A charge has values only if r²SCAN leaves no loose electron, hole or spin in the film in at least half of the cells, though the film's own bonds may take up or give a pair of electrons. A level under 0 or over the gap lies in a band. Two of the film's atoms count as bonded up to 0.33 Å over their covalent radii's sum, unless both are Si, Ge, B or P and they share two or more N, O or C neighbours. A bond is listed as broken or made only if their distance also changes by over 0.5 Å, and a metal's contacts with metals, Si or Ge aren't listed.", "references'_moments_μB": {"the_free_atom": 3.0, "an_atom_of_its_crystal": {"r²SCAN": 1.8, "r²SCAN+rVV10": 1.7, "PBEsol": 1.6}}, "mean_charge_levels_over_the_valence_edge_eV": {"r²SCAN": {"+2/+1": 0.62}, "r²SCAN+rVV10": {"+2/+1": 0.61}, "PBEsol": {"+2/+1": 0.11, "+1/−1": 0.71}, "HSE06": {"+2/+1": 1.44, "+1/−1": 1.47}, "DD-PBE0": {"+2/−1": 1.96}}, "by_charge": {"0": {"mean_from_its_crystal_eV": {"r²SCAN+rVV10": 1.56, "PBEsol": 1.72}, "mean_from_the_free_atom_eV": {"r²SCAN+rVV10": -3.34, "PBEsol": -4.1, "HSE06": -2.05, "DD-PBE0": -1.96}, "r²SCAN_lowest_sites": {"cell 1": {"film's_bonds_changed": {"broken": {"B–N": 3}, "made": {"B–N": 2}}, "neighbours_Å": "N 1.90, B 2.06, N 2.10, B 2.23, N 2.28, N 2.41, B 2.50", "guest's_Bader_charge_e": 0.77, "cell's_moment_μB": 3.0, "guest's_Hirshfeld_moment_μB": 2.27, "highest_filled_level": {"over_the_film's_valence_edge_eV": 1.04, "share_on_the_guest": 0.31}, "lowest_empty_level": {"over_the_film's_valence_edge_eV": 2.3, "share_on_the_guest": 0.41}}, "cell 2": {"film's_bonds_changed": {"broken": {"B–N": 1}, "made": {"B–N": 2}}, "neighbours_Å": "N 1.98, N 2.01, N 2.05, B 2.08, B 2.15, B 2.25, N 2.36", "guest's_Bader_charge_e": 0.61, "cell's_moment_μB": 1.0, "guest's_Hirshfeld_moment_μB": 1.24, "highest_filled_level": {"over_the_film's_valence_edge_eV": 1.15, "share_on_the_guest": 0.6}}, "cell 3": {"from_its_crystal_eV": 1.19, "film's_bonds_changed": {"broken": {"B–N": 6}, "made": {"B–N": 7}}, "cell's_moment_μB": 1.0, "guest's_Hirshfeld_moment_μB": 1.31, "highest_filled_level": {"share_on_the_guest": 0.64}}}}, "+1": {"mean_from_its_crystal_eV": {"r²SCAN+rVV10": 1.48, "PBEsol": 1.9}, "mean_from_the_free_atom_eV": {"r²SCAN": -3.1, "r²SCAN+rVV10": -3.41, "PBEsol": -3.92, "HSE06": -2.57, "DD-PBE0": -2.54}, "r²SCAN_lowest_sites": {"cell 1": {"charge_correction_in_that_eV": 0.3, "film's_bonds_changed": {"broken": {"B–N": 2}, "made": {"B–N": 2}}, "guest's_Bader_charge_e": 0.8, "cell's_moment_μB": 2.0, "guest's_Hirshfeld_moment_μB": 1.83, "highest_filled_level": {"over_the_film's_valence_edge_eV": -0.01, "share_on_the_guest": 0.87}}, "cell 2": {"charge_correction_in_that_eV": 0.27, "film's_bonds_changed": {"broken": {"B–N": 1}, "made": {"B–N": 2}}, "neighbours_Å": "N 1.96, N 2.08, B 2.11, N 2.12, N 2.21", "guest's_Bader_charge_e": 0.83, "cell's_moment_μB": 2.0, "guest's_Hirshfeld_moment_μB": 1.86, "lowest_empty_level": {"over_the_film's_valence_edge_eV": 1.98, "share_on_the_guest": 0.55}}, "cell 3": {"charge_correction_in_that_eV": 0.37, "film's_bonds_changed": {"broken": {"B–N": 6}, "made": {"B–N": 7}}, "neighbours_Å": "N 1.96, B 2.12, N 2.12, N 2.13, N 2.14, B 2.33", "guest's_Bader_charge_e": 0.88, "cell's_moment_μB": 2.0, "guest's_Hirshfeld_moment_μB": 1.9, "highest_filled_level": {"over_the_film's_valence_edge_eV": -0.47, "share_on_the_guest": 0.61}}}}, "+2": {"mean_from_its_crystal_eV": {"r²SCAN+rVV10": 2.12, "PBEsol": 2.79}, "mean_from_the_free_atom_eV": {"r²SCAN": -2.45, "r²SCAN+rVV10": -2.77, "PBEsol": -3.03, "HSE06": -2.31, "DD-PBE0": -2.34}, "r²SCAN_lowest_sites": {"cell 1": {"charge_correction_in_that_eV": 1.1, "film's_bonds_changed": {"broken": {"B–N": 1}, "made": {"B–N": 1}}, "neighbours_Å": "N 1.90, N 2.05, N 2.15, N 2.24, B 2.33, N 2.53", "guest's_Bader_charge_e": 1.14, "cell's_moment_μB": 3.0, "guest's_Hirshfeld_moment_μB": 2.47, "highest_filled_level": {"over_the_film's_valence_edge_eV": -1.1, "share_on_the_guest": 0.22}, "lowest_empty_level": {"over_the_film's_valence_edge_eV": 0.74, "share_on_the_guest": 0.71}}, "cell 2": {"charge_correction_in_that_eV": 1.07, "film's_bonds_changed": {"broken": {"B–N": 1}, "made": {"B–N": 3}}, "neighbours_Å": "N 2.03, N 2.11, N 2.23, B 2.43, N 2.52", "guest's_Bader_charge_e": 1.12, "cell's_moment_μB": 3.0, "guest's_Hirshfeld_moment_μB": 2.48, "lowest_empty_level": {"over_the_film's_valence_edge_eV": -0.08, "share_on_the_guest": 0.81}}, "cell 3": {"from_its_crystal_eV": 1.14, "charge_correction_in_that_eV": 0.79, "film's_bonds_changed": {"broken": {"B–N": 5}, "made": {"B–N": 5}}, "guest's_Bader_charge_e": 1.14, "cell's_moment_μB": 3.0, "guest's_Hirshfeld_moment_μB": 2.46, "lowest_empty_level": {"over_the_film's_valence_edge_eV": 0.33, "share_on_the_guest": 0.78}}}}}, "charges_with_no_value": {"+3": "In r²SCAN a hole lies in the film, or in a new bond between its anions, in most or all of the cells."}, "doubts": ["Some of these results are doubtful; see the notes after them."], "notes_on_the_results": {"doubts": ["At charge −1 in cell 3, the film ends 3.20 eV lower in r²SCAN once the guest is taken out again, and that gain isn't counted.", "At charge 0 in cell 1, the film ends 0.60 eV lower in r²SCAN once the guest is taken out again, and that gain isn't counted.", "At charge 0 in cell 2, the film ends 2.75 eV lower in r²SCAN once the guest is taken out again, and that gain isn't counted.", "At charge 0 in cell 3, the charge may only just stay at the guest, as it didn't in the search's first look, which can have been at another site.", "At charge 0 in cell 3, the film ends 4.08 eV lower in r²SCAN once the guest is taken out again, and that gain isn't counted.", "At charge 0, the cells' sites rank quite differently in PBEsol than in r²SCAN, so the mean there is probably too high, and its levels unsure.", "At charge +1 in cell 1, the film ends 0.60 eV lower in r²SCAN once the guest is taken out again, and that gain isn't counted.", "At charge +1 in cell 2, the film ends 2.75 eV lower in r²SCAN once the guest is taken out again, and that gain isn't counted.", "At charge +1 in cell 3, the film ends 4.08 eV lower in r²SCAN once the guest is taken out again, and that gain isn't counted.", "At charge +2 in cell 2, the film ends 2.75 eV lower in r²SCAN once the guest is taken out again, and that gain isn't counted.", "At charge +2 in cell 3, the film ends 3.20 eV lower in r²SCAN once the guest is taken out again, and that gain isn't counted."]}, "run_times": ["the guest's starting places, by geometry alone, 3 runs: 15 to 17 s each on 4 vCPUs (AMD EPYC).", "relaxations with a learned potential, and not DFT, 30 runs (133 atoms): 6 to 30 s each on one shared H100.", "relaxations at each charge, in r²SCAN at the searches' cutoff, in our DFT code, 3 runs (133 atoms): 4,159 to 4,884 s each on 16 vCPUs (AMD EPYC, Intel Xeon 6975P-C).", "relaxations at each charge, in r²SCAN at the searches' cutoff, in our DFT code, 12 runs (133 atoms): 309 to 10,292 s each on 4 vCPUs (AMD EPYC 9755, Intel Xeon).", "relaxations of the film with the guest taken out, in r²SCAN at the searches' cutoff, in our DFT code, 13 runs (132 atoms): 65 to 753 s each on 4 vCPUs (AMD EPYC, AMD EPYC 9755).", "single points in r²SCAN, with the search for lower states, in our DFT code, 13 runs (132 atoms): 43 to 316 s each on 8 vCPUs (AMD EPYC 9755).", "single points in r²SCAN, then r²SCAN+rVV10, then PBEsol, with the search for lower states, in our DFT code, 15 runs (132 to 133 atoms): 33 to 609 s each on 8 vCPUs (AMD EPYC, AMD EPYC 9755, Intel Xeon).", "single points in HSE06, then DD-PBE0, with the search for lower states, in our DFT code, 3 runs (132 atoms): 12 to 15 s each on one H200.", "single points in HSE06, then DD-PBE0, with the search for lower states, in our DFT code, 11 runs (133 atoms): 26 to 52 s each on one H100.", "single points in HSE06, then DD-PBE0, with the search for lower states, in our DFT code (133 atoms): 444 s on 16 vCPUs (AMD EPYC).", "the free atom in r²SCAN, in our DFT code (1 atoms): 367 s on 8 vCPUs (AMD EPYC).", "the free atom in r²SCAN+rVV10, in our DFT code (1 atoms): 169 s on 8 vCPUs (AMD EPYC).", "the free atom in PBEsol, in our DFT code (1 atoms): 37 s on 8 vCPUs (AMD EPYC).", "the free atom in HSE06, in our DFT code (1 atoms): 197 s on 8 vCPUs (AMD EPYC).", "the free atom in DD-PBE0, in our DFT code (1 atoms): 160 s on 8 vCPUs (AMD EPYC).", "the guest's own crystal, relaxed in r²SCAN, in our DFT code (2 atoms): 24 s on 8 vCPUs (AMD EPYC).", "the guest's own crystal, relaxed in r²SCAN+rVV10, in our DFT code (2 atoms): 17 s on 8 vCPUs (AMD EPYC).", "the guest's own crystal, relaxed in PBEsol, in our DFT code (2 atoms): 10 s on 8 vCPUs (AMD EPYC)."]}